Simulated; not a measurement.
{"formula": "TiGe2O6", "space_group": "C2/c", "property": "point defect", "of": {"defect": "O vacancy", "site": ["O", "8f", 0.1418, 0.23, 0.2448]}, "method": {"name": "r²SCAN supercell at one k-point, searched from several starting structures in PBEsol, corrected for its size, and set against HSE06's band edges", "program": "VASP 6.6.1, with our DFT code for the band edges and the permittivity, and pydefect 0.10.1 for the correction", "known_error": "Seven anion vacancies' levels were 0.6 eV from measured ones on average; formation energies were 0.5 eV off for Schottky and Frenkel pairs, nearly all in halides, and a like calculation of neutral oxygen vacancies was 0.8 eV off."}, "notes": ["Charges from +2 to −2 were calculated, in a supercell of 72 atoms whose images lie 10.0 Å apart. There, at one mean-value k-point, away from Γ, VASP relaxed 15 defect structures with PBEsol, and then, with r²SCAN, the best at each charge that the defect held. A relaxation stops, often at its first step in the second functional, once it is predicted to gain under 4 meV more in the first or 8 meV in the second, and that gain is counted. One that runs out of steps may have up to 50 meV left. The size correction (after Kumagai and Oba) uses a static permittivity of 9.3 to 13.0 by axis.", "Only the nearest neighbours are listed, so longer bonds may be left out. In such a compound of Ti, HSE06's gap may be too wide as well as too narrow, and the levels' depths err with it. The edges' error also passes into the formation energies of charged states, and of those with a shallow or localised carrier.", "The remaining notes are on the crystal's structure and ground state.", "In a wide-gap oxide of Ti, V, Nb, Ta, Mo or W, the gap in r²SCAN is typically 0 to 15% below the measured edge of absorption, by our tests."], "caution": "Some of these results are doubtful; see the notes after them.", "structure": {"cell": {"a": 9.968, "b": 8.89, "c": 5.554, "beta": 109.84}, "sites": [["Ti", "4e", 0, 0.1019, 0.25], ["Ge", "8f", 0.2049, 0.4139, 0.2571], ["O", "8f", 0.1075, 0.0681, 0.6252], ["O", "8f", 0.1346, 0.4768, 0.9442], ["O", "8f", 0.1418, 0.23, 0.2448]], "relaxed_in": "r²SCAN", "starting_structure": "a calculated one from the Alexandria database"}, "values": {"host_band_gap_eV": 5.13, "stable_charges": [2, 0, -1], "transition_levels": [{"charges": "+2/0", "above_valence_band_eV": 3.16, "below_conduction_band_eV": 1.97}, {"charges": "0/-1", "above_valence_band_eV": 4.24, "below_conduction_band_eV": 0.88}], "formation_energy_with_fermi_level_at_valence_band_top_eV": {"+2": -5.2, "+1": -1.29, "0": 1.12, "-1": 5.36}, "formation_energy_with_fermi_level_in_mid_gap_eV": -0.07, "growth_for_these_energies": {"favours_the_defect": "most", "chemical_potentials_from_elements_at_0_K_eV": {"O": -2.73}, "in_equilibrium_with": ["the phases into which the crystal would decompose, in its place", "elemental Ge", "solid GeO₂ from the Materials Project"]}, "opposite_growth": {"chemical_potentials_from_elements_at_0_K_eV": {"O": -1.1}, "in_equilibrium_with": ["the phases into which the crystal would decompose, in its place", "O₂ gas at 1000 K and 1 bar"], "adds_to_formation_energy_eV": 1.63}, "unpaired_electrons": {"+2": 0, "0": 0, "-1": 1}, "capture_of_a_carrier": {"charge_before": -1, "captures": "hole", "zero_phonon_line_eV": 4.24, "relaxation_energy_eV": 0.73, "mean_phonon_energy_meV": 83, "huang_rhys_factor": 8.7, "classical_barrier_to_nonradiative_capture_eV": 4.26, "emission_peak_if_radiative_eV": 3.52, "emission_width_at_300_K_eV": 0.6}}, "ground_state": {"method": "r²SCAN", "program": "our DFT code", "energy_above_hull_meV_per_atom": 51, "magnetic_order": "none"}, "notes_on_the_results": {"notes": ["Aligned by the mean electrostatic potential, HSE06's valence-band top lies 0.80 eV below r²SCAN's, and its conduction-band bottom 0.53 eV above r²SCAN's, whose gap is 3.80 eV with the supercell's settings. Unless it is said below, a deep level stays put while those edges move, so its depth changes by that edge's shift.", "The level (+2/0) takes more than one electron at once (negative U), and there the charge +1 lies 0.74 eV higher.", "At a charge of +2, one Ge atom nearby moves 1.1 Å away from the site, and then has 4 O at 1.71 to 1.85 Å. At a charge of 0, its nearest Ge (at first 1.74 Å away) moves about 0.5 Å inwards, and its nearest Ti (at first 1.82 Å away) moves about 0.05 Å outwards. At a charge of −1, with one unpaired electron and 85% of the atoms' spin on one Ti, its nearest Ge (at first 1.74 Å away) moves about 0.5 Å inwards, and its nearest Ti (at first 1.82 Å away) moves about 0.05 Å outwards.", "These energies put the crystal 51 meV per atom above its competing phases of other formulas, so it is taken as level with them, which narrows the chemical potentials' range or fixes them.", "At a charge of −1 the defect can capture a hole from the valence-band top, which frees 4.24 eV. The atoms then move, by 1.5 amu^½ Å in mass-weighted distance, and give 0.73 eV to phonons, so the emission peaks at 3.52 eV. Of that relaxation, 0.30 eV is the correction for the cell's size, mostly for the ions' polarisation beyond it. The motion and its forces are only those within the cell. By the forces that set off that motion, the phonons' mean energy is 83 meV, and so the Huang–Rhys factor is 8.7. That makes the band 0.58 eV wide at half its height in the cold, and 0.60 eV at 300 K. The two states' parabolas cross 4.3 eV up, which is the classical barrier to capture without light. Any error in HSE06's gap passes into these energies. Stiff modes rule the phonons' mean energy, so the Huang–Rhys factor is a lower bound. The hole is taken from its band's edge, though by this method it first traps itself in this crystal, by 0.80 eV, which would lower the zero-phonon line by as much. In our tests in GaN, this method's emission peaks were 0.15 to 0.9 eV too low.", "At a charge of 0 at least one starting structure didn't settle, or rearranged the whole cell, and is left out. It didn't settle on every site, so a lower one may have been missed.", "O₂ is taken as no richer than at 1000 K and 1 bar, and all else is at 0 K. With the Fermi level less than 2.60 eV above the valence-band top its energy is below zero, so it would form until it had pushed the Fermi level back. No growth is in equilibrium with so unstable a crystal. Its own atoms' chemical potentials are on average 0.05 eV higher than those that are used, and one element's may be many times that, which would shift the formation energies, but not the levels."]}, "run_times": {"this_property": ["Our DFT code, r²SCAN single point (18 atoms, 36 k-points): 8 s on 4 vCPUs (AMD EPYC).", "Our DFT code, HSE06 single point with band energies (18 atoms, 30 k-points, bands at 3 k-points): 69 s on 16 vCPUs (AMD EPYC).", "Our DFT code, r²SCAN single point with band energies (18 atoms, 90 k-points, bands at 4 k-points): 14 s on 4 vCPUs (AMD EPYC).", "Our DFT code, r²SCAN DFPT Γ-point phonons, permittivity and Born charges with their ground state (18 atoms, 36 k-points, further k-points of its own for the field's response): 34 s on 16 vCPUs (AMD EPYC).", "pydefect, finite-size charge corrections, 15 runs: 2 to 3 s each on 4 vCPUs, summing to 38 s.", "Its runs, timed or not, include those on the perfect crystal, and any on an element, but not those behind its hull of competing phases."]}}